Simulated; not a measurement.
{"film": "amorphous InGaZnO₄", "defect": "one added H", "method": "Plane-wave PAW DFT in VASP 6.6.1, with the potentials In_d, Ga_d_GW, Zn, O and H, at 450 eV, in a periodic amorphous cell of about 72 metal atoms, made self-consistent at the one k-point (¼, ¼, ¼). Each run begins with a rough one in PBEsol, which in a charged cell gives a BRMIX warning, as it starts from neutral atoms. Every run is a single point at a structure that r²SCAN relaxed in our DFT code, in a cell that a learned potential had quenched. A defect's structure is a minimum from a search about one site. It needn't be the lowest there, nor its charge the stable one. The cell has one defect for about 100 O, and a uniform background cancels any charge. Its O are matched to the perfect film's by the least movement, which also names any vacant site, and a distance from the defect is from the nearest of that site and its H. r²SCAN and LAK are meta-GGAs, and HSE06 is a screened hybrid. A quadrupole coupling, as NMR sees it, is C_Q = eQV_zz/h, where V_zz is the largest principal value in size of the electric field gradient at the nucleus, with the atoms at rest and no spin. η is that tensor's asymmetry, from 0 to 1, and near 1 the sign of C_Q means little. Q is 2.85783 for ²H, −25.58 for ¹⁷O, 772 for ¹¹⁵In, 107 for ⁷¹Ga and 122 for ⁶⁷Zn, in mb (Pyykkö, Mol. Phys. 116, 1328, 2018), the last good to 8%. The cores are frozen, so their polarisation is left out. The atoms described are any H, any hydroxyl's O, the nearest metal to any H on metal and, where electrons are trapped, the nearby metal or pair of metals whose spheres gain most s electrons in r²SCAN. Beside an H, those must also match the metals that hold the electrons in our DFT code. If that leaves no O or no metal, the most changed one is added, which is that within 4 Å whose 1s level the defect moves most, up or down. In, Ga and Zn count as bonded to O within 2.65, 2.35 and 2.5 Å, and to H within 2.45, 2.2 and 2.25, and H to O within 1.3.", "film's_making": "The film is modelled by 8 cubic, periodic and stoichiometric cells of 168 atoms, with no surface and no hydrogen of their own. A learned potential cooled each from a melt, at 10 K/ps from 1,900 to 700 K, at no pressure. r²SCAN relaxed the cells to zero pressure, though a cube keeps a shear stress of about 1 GPa, and aged them: it put a vacancy (neutral, and +2) or a proton at each O, or a hydride beside each metal atom, relaxed, undid that and relaxed again, and kept any form that was over 0.04 eV lower with no O–O or metal–metal bond. A wider search can still find lower ones. A sputtered or ALD film isn't made so, and its structure may differ.", "known_errors": "Against PySCF's r²SCAN with all electrons in 11 small molecules, the gradients at In, Ga and Zn were on average 10 to 12% too small with the usual potentials, and 2 to 4% with semicore ones, which free the next s and p shells. With either they were about 4% too small at O, and 3% too large at H. In four cells of amorphous InGaZnO₄, semicore potentials raised In's by 10%, Ga's by 9% and Zn's by 4%. No value here is corrected for that. In five defects' cells with the usual potentials, a cutoff of 600 eV or four k-points moved an element's in r²SCAN by under 1% on average. No larger cell was tried, and no second code has repeated a film.", "lab_check": "Against seven measured couplings of Zn, Ga and O in crystalline oxides and hydroxides, r²SCAN's median miss was 20%, which misses our bar of 15%, LAK's 20% and HSE06's 18%. r²SCAN's were 20 to 26% too small at three Ga, 43% at the one Zn, and up to 17% too large at three O. With semicore potentials, which we tried afterwards, its median miss was 18%. We found none at In or H, or in a film.", "series": "Quadrupole couplings: added H atoms in amorphous InGaZnO₄", "cell": {"name": "cell 7, site 114", "atoms_with_no_defect": "In24 Ga24 Zn24 O96", "side_Å": 12.85, "film's_density_g/cm³": 5.84}, "charge": "+1", "hydrogen_is": "a hydroxyl", "atoms_within_4_Å_of_the_defect_or_described_below,_by_their_numbers_in_this_cell,_xyz_in_Å": "H 168: 0.00 0.00 0.00; O 114: -0.02 0.93 0.26; O 142: -0.14 -1.27 2.05; O 99: -2.32 -0.04 -1.02; Ga 31: -1.85 1.71 -0.41; In 0: 0.34 0.77 2.42; Zn 55: 0.99 2.09 -1.18; O 160: 2.24 -1.49 -0.11; O 113: -0.17 0.99 -2.60; Zn 61: 1.14 -2.37 1.21; O 119: -0.07 -1.63 -2.53; Ga 38: -1.60 -0.43 -2.73; O 141: -2.36 2.07 1.37; O 120: -0.82 3.23 -0.81; O 86: 2.73 1.08 -1.83; In 10: 1.45 -0.20 -3.30; Ga 32: -1.72 -2.21 2.31; Ga 30: 3.49 -0.40 -0.95; Ga 26: -3.49 -1.11 -0.08; O 136: -2.61 -2.49 0.70; O 137: 2.39 0.92 2.67; In 4: 1.69 -2.85 -1.66; O 165: 1.76 3.34 0.47", "about_this_form": ["The film doesn't go back once this defect is undone, so its changes include a lasting rearrangement."], "nuclei": [{"nucleus": "²H of atom 168", "is": "a hydroxyl's H", "neighbours_(and_how_many_O_each_metal_has)": "nearest O at 0.969 and 2.42 Å; its O has Ga at 2.11 Å (5 O), Zn at 2.11 Å (6 O), In at 2.19 Å (5 O)", "C_Q_MHz": {"r²SCAN": 0.29, "LAK": 0.29, "HSE06": 0.292}, "η": {"r²SCAN": 0.04, "LAK": 0.04, "HSE06": 0.04}}, {"nucleus": "¹⁷O of atom 114", "is": "a hydroxyl's O", "neighbours_(and_how_many_O_each_metal_has)": "Ga at 2.11 Å (5 O), Zn at 2.11 Å (6 O), In at 2.19 Å (5 O); H at 0.969 Å", "from_the_defect_Å": 0.97, "in_the_perfect_film": "Ga at 1.88 Å (4 O), Zn at 2.06 Å (6 O), Ga at 2.15 Å (5 O), In at 2.18 Å (5 O)", "moved_from_there_Å": 0.19, "in_the_perfect_film_in_r²SCAN": {"C_Q_MHz": -3.16, "η": 0.28}, "C_Q_MHz": {"r²SCAN": -5.74, "LAK": -6.06, "HSE06": -5.72}, "η": {"r²SCAN": 0.51, "LAK": 0.43, "HSE06": 0.55}}, {"nucleus": "⁷¹Ga of atom 38", "is": "the most changed metal within 4 Å", "neighbours": "O at 1.89, 1.90, 1.95, 2.02 and 2.03 Å; nearest metal Zn at 2.86 Å", "from_the_defect_Å": 3.19, "in_the_perfect_film": "O at 1.80, 1.84, 1.88 and 1.89 Å; nearest metal Ga at 2.71 Å", "moved_from_there_Å": 1.81, "in_the_perfect_film_in_r²SCAN": {"C_Q_MHz": -26.2, "η": 0.57}, "C_Q_MHz": {"r²SCAN": -14.8, "LAK": -14.9, "HSE06": -15.5}, "η": {"r²SCAN": 0.43, "LAK": 0.43, "HSE06": 0.42}}], "other_atoms_within_4_Å": {"columns": "the atom (and its neighbours), its distance from the defect in Å, C_Q in MHz in the perfect film in r²SCAN, the same here in r²SCAN, LAK and HSE06, and η here in r²SCAN", "rows": ["O 142 (InGaZn) 2.42 5.18 5.41 4.94 5.63 0.28", "O 99 (Ga3) 2.53 4.83 6.15 5.78 6.34 0.14", "Ga 31 (5 O) 2.56 13.4 -15.5 -15.7 -16.0 0.81", "In 0 (5 O) 2.56 170 193 191 204 0.54", "Zn 55 (6 O) 2.59 -18.8 -14.3 -14.5 -14.5 0.40", "O 160 (InGaZn) 2.69 -4.27 4.52 4.18 4.78 0.92", "O 113 (In2GaZn) 2.78 -3.46 -0.71 -0.70 -0.71 0.22", "Zn 61 (4 O) 2.90 23.4 25.5 25.9 26.0 0.55", "O 119 (In2GaZn) 3.01 -3.53 3.91 -3.71 4.17 1.00", "O 141 (Ga2Zn) 3.42 4.38 5.07 4.72 5.25 0.73", "O 120 (InGaZn2) 3.43 3.18 3.23 3.05 3.37 0.55", "O 86 (InGa2Zn) 3.46 -3.03 -3.06 -2.91 -3.20 0.94", "In 10 (6 O) 3.61 -212 -171 -171 -179 0.68", "Ga 32 (4 O) 3.63 -12.5 -11.7 -11.7 -12.2 0.34", "Ga 30 (5 O) 3.64 19.4 18.0 18.4 18.7 0.30", "Ga 26 (4 O) 3.67 15.4 15.8 15.7 16.3 0.97", "O 136 (InGa2) 3.68 4.76 5.30 4.88 5.56 0.43", "O 137 (In2Zn, was In2GaZn) 3.70 2.83 3.24 3.04 3.45 0.65", "In 4 (6 O) 3.71 191 221 218 232 0.68", "O 165 (In2Zn2) 3.80 -2.73 -2.99 -2.83 -3.13 0.33"]}, "run_times": ["r²SCAN ground state, with core levels and field gradients, in VASP, 2 runs (168 to 169 atoms): 541 to 778 s each on 16 vCPUs (AMD EPYC).", "LAK ground state, with core levels and field gradients, in VASP (169 atoms): 711 s on 16 vCPUs (Intel Xeon).", "HSE06 ground state, with core levels and field gradients, in VASP (169 atoms): 3,786 s on 16 vCPUs (AMD EPYC)."]}